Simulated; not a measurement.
{"series": "Core levels of the products of the adsorption of GaEt3 on bare oxides", "what_changes": "the oxide", "about": "These values are gathered from the members' own records, and the series may have further members that aren't given here. A pair of members is compared in the methods that have both. The methods disagree on it if two put it in opposite orders, each by more than any stated margin, and it's otherwise too close to tell if one is within that margin. Signs are counted likewise. A percentage is null where the mean size is within the margin. Agreement between methods doesn't show that they're right.", "quantities": [{"quantity": "Ga 2p3/2 binding energy from the clean face's vacuum level, in eV", "methods_and_checks": ["Plane-wave PAW DFT in VASP 6.6.1, as the difference of total energies with and without a core hole, corrected on a surface for the hole's periodic images. Each functional takes the same structure, which r²SCAN+rVV10 in our DFT code relaxed, mostly from a learned potential's proposal. Each element's binding energies are tied to one measured line, so the functionals' agreement on their size shows little, and it's their changes between members that test them. The runs have a frozen core, and on our test molecules r²SCAN's 2p shifts of Al, Si, P and S were on average 6 to 7% larger than all-electron PySCF's, by up to 0.6 eV, and some metals' were off by as large a share or more. A small shift whose initial- and final-state parts nearly cancel can be off by a larger one. A member with unlike atoms of an element gives the sort that its note names. Unless the quantity names an element, that atom can be of another element from one member to the next, as the one that binds comes first. Outside metals each face has its own zero, its vacuum level, so a change of binding energy between faces includes that of their potentials, and spectra wouldn't show it as it stands. Members can differ in their site and coverage, and their own records have the known errors."], "members": [{"member": "bare α-Al₂O₃(0001)", "note": "2p3/2 of Ga in C4H10Ga, bonded to 2 C, and to 2 O of the surface; its sort is unchecked against measurements", "r²SCAN": 1123.06, "HSE06": 1123.13, "PBEsol": 1122.86}, {"member": "bare Cu₂O(111)", "note": "2p3/2 of Ga in C4H10Ga, bonded to 2 C, and to 2 O of the surface; its own record has a doubt; its sort is unchecked against measurements", "r²SCAN": 1121.9, "HSE06": 1121.89, "PBEsol": 1121.76}, {"member": "bare β-Ga₂O₃(010)", "note": "2p3/2 of Ga in C4H10Ga, bonded to 2 C, and to 2 O of the surface; its sort is unchecked against measurements", "r²SCAN": 1122.88, "HSE06": 1122.91, "PBEsol": 1122.73}], "agreement": {"margin": 0.1, "all methods": {"on_each_member's_sign": {"agree": 3, "disagree": 0}, "on_each_pair's_order": {"agree": 3, "disagree": 0}}, "HSE06 against r²SCAN": {"on_each_member's_sign": {"agree": 3, "disagree": 0}, "on_each_pair's_order": {"agree": 3, "disagree": 0}, "mean_difference": 0.03, "mean_absolute_difference_as_percent_of_the_mean_size": 0.0, "mean_absolute_difference_in_changes_between_members_as_percent_of_their_mean_size": 6.9}, "PBEsol against r²SCAN": {"on_each_member's_sign": {"agree": 3, "disagree": 0}, "on_each_pair's_order": {"agree": 3, "disagree": 0}, "mean_difference": -0.163, "mean_absolute_difference_as_percent_of_the_mean_size": 0.0, "mean_absolute_difference_in_changes_between_members_as_percent_of_their_mean_size": 5.2}}}, {"quantity": "shift from free GaEt3's Ga bonded to 3 C, in eV", "methods_and_checks": ["Plane-wave PAW DFT in VASP 6.6.1, as the difference of total energies with and without a core hole, corrected on a surface for the hole's periodic images. Each functional takes the same structure, which r²SCAN+rVV10 in our DFT code relaxed, mostly from a learned potential's proposal. Each element's binding energies are tied to one measured line, so the functionals' agreement on their size shows little, and it's their changes between members that test them. The runs have a frozen core, and on our test molecules r²SCAN's 2p shifts of Al, Si, P and S were on average 6 to 7% larger than all-electron PySCF's, by up to 0.6 eV, and some metals' were off by as large a share or more. A small shift whose initial- and final-state parts nearly cancel can be off by a larger one. A member with unlike atoms of an element gives the sort that its note names. Unless the quantity names an element, that atom can be of another element from one member to the next, as the one that binds comes first. Outside metals each face has its own zero, its vacuum level, so a change of binding energy between faces includes that of their potentials, and spectra wouldn't show it as it stands. Members can differ in their site and coverage, and their own records have the known errors."], "members": [{"member": "bare α-Al₂O₃(0001)", "note": "2p3/2 of Ga in C4H10Ga, bonded to 2 C, and to 2 O of the surface; counted from free GaEt3's Ga bonded to 3 C; its sort is unchecked against measurements", "r²SCAN": 0.3, "HSE06": 0.37, "PBEsol": 0.2}, {"member": "bare Cu₂O(111)", "note": "2p3/2 of Ga in C4H10Ga, bonded to 2 C, and to 2 O of the surface; counted from free GaEt3's Ga bonded to 3 C; its own record has a doubt; its sort is unchecked against measurements", "r²SCAN": -0.86, "HSE06": -0.88, "PBEsol": -0.9}, {"member": "bare β-Ga₂O₃(010)", "note": "2p3/2 of Ga in C4H10Ga, bonded to 2 C, and to 2 O of the surface; counted from free GaEt3's Ga bonded to 3 C; its sort is unchecked against measurements", "r²SCAN": 0.12, "HSE06": 0.14, "PBEsol": 0.07}], "agreement": {"margin": 0.1, "all methods": {"on_each_member's_sign": {"agree": 2, "disagree": 0, "too_close_to_tell": 1}, "on_each_pair's_order": {"agree": 3, "disagree": 0}}, "HSE06 against r²SCAN": {"on_each_member's_sign": {"agree": 3, "disagree": 0}, "on_each_pair's_order": {"agree": 3, "disagree": 0}, "mean_difference": 0.0233, "mean_absolute_difference_as_percent_of_the_mean_size": 8.6, "mean_absolute_difference_in_changes_between_members_as_percent_of_their_mean_size": 7.8}, "PBEsol against r²SCAN": {"on_each_member's_sign": {"agree": 2, "disagree": 0, "too_close_to_tell": 1}, "on_each_pair's_order": {"agree": 3, "disagree": 0}, "mean_difference": -0.0633, "mean_absolute_difference_as_percent_of_the_mean_size": 14.8, "mean_absolute_difference_in_changes_between_members_as_percent_of_their_mean_size": 5.2}}}, {"quantity": "C 1s binding energy from the clean face's vacuum level, in eV", "methods_and_checks": ["Plane-wave PAW DFT in VASP 6.6.1, as the difference of total energies with and without a core hole, corrected on a surface for the hole's periodic images. Each functional takes the same structure, which r²SCAN+rVV10 in our DFT code relaxed, mostly from a learned potential's proposal. Each element's binding energies are tied to one measured line, so the functionals' agreement on their size shows little, and it's their changes between members that test them. The runs have a frozen core, and on our test molecules r²SCAN's 2p shifts of Al, Si, P and S were on average 6 to 7% larger than all-electron PySCF's, by up to 0.6 eV, and some metals' were off by as large a share or more. A small shift whose initial- and final-state parts nearly cancel can be off by a larger one. A member with unlike atoms of an element gives the sort that its note names. Unless the quantity names an element, that atom can be of another element from one member to the next, as the one that binds comes first. Outside metals each face has its own zero, its vacuum level, so a change of binding energy between faces includes that of their potentials, and spectra wouldn't show it as it stands. Members can differ in their site and coverage, and their own records have the known errors."], "members": [{"member": "bare α-Al₂O₃(0001)", "note": "1s of C in C4H10Ga, bonded to 2 H, C and Ga, and to Al of the surface; its sort is unchecked against measurements", "r²SCAN": 289.53, "HSE06": 289.58, "PBEsol": 289.65}, {"member": "bare Cu₂O(111)", "note": "1s of C in C2H5, bonded to 2 H and C, and to O of the surface; its own record has a doubt; its sort is unchecked against measurements", "r²SCAN": 290.99, "HSE06": 291.0, "PBEsol": 290.94}, {"member": "bare β-Ga₂O₃(010)", "note": "1s of C in C2H5, bonded to 2 H and C, and to Ga of the surface; its sort is unchecked against measurements", "r²SCAN": 289.39, "HSE06": 289.39, "PBEsol": 289.5}], "agreement": {"margin": 0.1, "all methods": {"on_each_member's_sign": {"agree": 3, "disagree": 0}, "on_each_pair's_order": {"agree": 3, "disagree": 0}}, "HSE06 against r²SCAN": {"on_each_member's_sign": {"agree": 3, "disagree": 0}, "on_each_pair's_order": {"agree": 3, "disagree": 0}, "mean_difference": 0.02, "mean_absolute_difference_as_percent_of_the_mean_size": 0.0, "mean_absolute_difference_in_changes_between_members_as_percent_of_their_mean_size": 3.1}, "PBEsol against r²SCAN": {"on_each_member's_sign": {"agree": 3, "disagree": 0}, "on_each_pair's_order": {"agree": 3, "disagree": 0}, "mean_difference": 0.06, "mean_absolute_difference_as_percent_of_the_mean_size": 0.0, "mean_absolute_difference_in_changes_between_members_as_percent_of_their_mean_size": 10.6}}}, {"quantity": "shift from free GaEt3's C bonded to 2 H, C and Ga, in eV", "methods_and_checks": ["Plane-wave PAW DFT in VASP 6.6.1, as the difference of total energies with and without a core hole, corrected on a surface for the hole's periodic images. Each functional takes the same structure, which r²SCAN+rVV10 in our DFT code relaxed, mostly from a learned potential's proposal. Each element's binding energies are tied to one measured line, so the functionals' agreement on their size shows little, and it's their changes between members that test them. The runs have a frozen core, and on our test molecules r²SCAN's 2p shifts of Al, Si, P and S were on average 6 to 7% larger than all-electron PySCF's, by up to 0.6 eV, and some metals' were off by as large a share or more. A small shift whose initial- and final-state parts nearly cancel can be off by a larger one. A member with unlike atoms of an element gives the sort that its note names. Unless the quantity names an element, that atom can be of another element from one member to the next, as the one that binds comes first. Outside metals each face has its own zero, its vacuum level, so a change of binding energy between faces includes that of their potentials, and spectra wouldn't show it as it stands. Members can differ in their site and coverage, and their own records have the known errors."], "members": [{"member": "bare α-Al₂O₃(0001)", "note": "1s of C in C4H10Ga, bonded to 2 H, C and Ga, and to Al of the surface; counted from free GaEt3's C bonded to 2 H, C and Ga; its sort is unchecked against measurements", "r²SCAN": 0.05, "HSE06": 0.07, "PBEsol": 0.04}, {"member": "bare Cu₂O(111)", "note": "1s of C in C2H5, bonded to 2 H and C, and to O of the surface; counted from free GaEt3's C bonded to 2 H, C and Ga; its own record has a doubt; its sort is unchecked against measurements", "r²SCAN": 1.5, "HSE06": 1.49, "PBEsol": 1.33}, {"member": "bare β-Ga₂O₃(010)", "note": "1s of C in C2H5, bonded to 2 H and C, and to Ga of the surface; counted from free GaEt3's C bonded to 2 H, C and Ga; its sort is unchecked against measurements", "r²SCAN": -0.1, "HSE06": -0.12, "PBEsol": -0.11}], "agreement": {"margin": 0.1, "all methods": {"on_each_member's_sign": {"agree": 1, "disagree": 0, "too_close_to_tell": 2}, "on_each_pair's_order": {"agree": 3, "disagree": 0}}, "HSE06 against r²SCAN": {"on_each_member's_sign": {"agree": 1, "disagree": 0, "too_close_to_tell": 2}, "on_each_pair's_order": {"agree": 3, "disagree": 0}, "mean_difference": -0.00333, "mean_absolute_difference_as_percent_of_the_mean_size": 3.0, "mean_absolute_difference_in_changes_between_members_as_percent_of_their_mean_size": 2.5}, "PBEsol against r²SCAN": {"on_each_member's_sign": {"agree": 1, "disagree": 0, "too_close_to_tell": 2}, "on_each_pair's_order": {"agree": 3, "disagree": 0}, "mean_difference": -0.0633, "mean_absolute_difference_as_percent_of_the_mean_size": 11.5, "mean_absolute_difference_in_changes_between_members_as_percent_of_their_mean_size": 10.0}}}, {"quantity": "shift from free GaEt3's C bonded to 3 H and C, in eV", "methods_and_checks": ["Plane-wave PAW DFT in VASP 6.6.1, as the difference of total energies with and without a core hole, corrected on a surface for the hole's periodic images. Each functional takes the same structure, which r²SCAN+rVV10 in our DFT code relaxed, mostly from a learned potential's proposal. Each element's binding energies are tied to one measured line, so the functionals' agreement on their size shows little, and it's their changes between members that test them. The runs have a frozen core, and on our test molecules r²SCAN's 2p shifts of Al, Si, P and S were on average 6 to 7% larger than all-electron PySCF's, by up to 0.6 eV, and some metals' were off by as large a share or more. A small shift whose initial- and final-state parts nearly cancel can be off by a larger one. A member with unlike atoms of an element gives the sort that its note names. Unless the quantity names an element, that atom can be of another element from one member to the next, as the one that binds comes first. Outside metals each face has its own zero, its vacuum level, so a change of binding energy between faces includes that of their potentials, and spectra wouldn't show it as it stands. Members can differ in their site and coverage, and their own records have the known errors."], "members": [{"member": "bare α-Al₂O₃(0001)", "note": "1s of C in C4H10Ga, bonded to 3 H and C; the mean of 1 at -0.32 and 1 at 0.64 in r²SCAN; counted from free GaEt3's C bonded to 3 H and C; its sort is unchecked against measurements", "r²SCAN": 0.16, "HSE06": 0.16, "PBEsol": 0.12}, {"member": "bare Cu₂O(111)", "note": "1s of C in C4H10Ga, bonded to 3 H and C; counted from free GaEt3's C bonded to 3 H and C; its own record has a doubt; its sort is unchecked against measurements", "r²SCAN": -0.79, "HSE06": -0.73, "PBEsol": -0.87}, {"member": "bare β-Ga₂O₃(010)", "note": "1s of C in C2H5, bonded to 3 H and C; counted from free GaEt3's C bonded to 3 H and C; its sort is unchecked against measurements", "r²SCAN": 0.19, "HSE06": 0.2, "PBEsol": 0.13}], "agreement": {"margin": 0.1, "all methods": {"on_each_member's_sign": {"agree": 3, "disagree": 0}, "on_each_pair's_order": {"agree": 2, "disagree": 0, "too_close_to_tell": 1}}, "HSE06 against r²SCAN": {"on_each_member's_sign": {"agree": 3, "disagree": 0}, "on_each_pair's_order": {"agree": 2, "disagree": 0, "too_close_to_tell": 1}, "mean_difference": 0.0233, "mean_absolute_difference_as_percent_of_the_mean_size": 6.1, "mean_absolute_difference_in_changes_between_members_as_percent_of_their_mean_size": 6.1}, "PBEsol against r²SCAN": {"on_each_member's_sign": {"agree": 3, "disagree": 0}, "on_each_pair's_order": {"agree": 2, "disagree": 0, "too_close_to_tell": 1}, "mean_difference": -0.06, "mean_absolute_difference_as_percent_of_the_mean_size": 15.8, "mean_absolute_difference_in_changes_between_members_as_percent_of_their_mean_size": 4.1}}}, {"quantity": "shift from the substrate's own line, of a surface atom that the species has changed, in eV", "methods_and_checks": ["Plane-wave PAW DFT in VASP 6.6.1, as the difference of total energies with and without a core hole, corrected on a surface for the hole's periodic images. Each functional takes the same structure, which r²SCAN+rVV10 in our DFT code relaxed, mostly from a learned potential's proposal. Each element's binding energies are tied to one measured line, so the functionals' agreement on their size shows little, and it's their changes between members that test them. The runs have a frozen core, and on our test molecules r²SCAN's 2p shifts of Al, Si, P and S were on average 6 to 7% larger than all-electron PySCF's, by up to 0.6 eV, and some metals' were off by as large a share or more. A small shift whose initial- and final-state parts nearly cancel can be off by a larger one. A member with unlike atoms of an element gives the sort that its note names. Unless the quantity names an element, that atom can be of another element from one member to the next, as the one that binds comes first. Outside metals each face has its own zero, its vacuum level, so a change of binding energy between faces includes that of their potentials, and spectra wouldn't show it as it stands. Members can differ in their site and coverage, and their own records have the known errors."], "members": [{"member": "bare α-Al₂O₃(0001)", "note": "1s of surface O bonded to 3 Al, and to Ga of the species; its sort is unchecked against measurements", "r²SCAN": 0.73, "HSE06": 0.76, "PBEsol": 0.7}, {"member": "bare Cu₂O(111)", "note": "1s of surface O bonded to Cu, and to C and Ga of the species; its own record has a doubt; its sort is unchecked against measurements", "r²SCAN": 0.37, "HSE06": 0.35, "PBEsol": 0.23}, {"member": "bare β-Ga₂O₃(010)", "note": "2p3/2 of surface Ga bonded to 3 O, and to C of the species; its sort is unchecked against measurements", "r²SCAN": -0.47, "HSE06": -0.53, "PBEsol": -0.39}], "agreement": {"margin": 0.1, "all methods": {"on_each_member's_sign": {"agree": 3, "disagree": 0}, "on_each_pair's_order": {"agree": 3, "disagree": 0}}, "HSE06 against r²SCAN": {"on_each_member's_sign": {"agree": 3, "disagree": 0}, "on_each_pair's_order": {"agree": 3, "disagree": 0}, "mean_difference": -0.0167, "mean_absolute_difference_as_percent_of_the_mean_size": 7.0, "mean_absolute_difference_in_changes_between_members_as_percent_of_their_mean_size": 7.5}, "PBEsol against r²SCAN": {"on_each_member's_sign": {"agree": 3, "disagree": 0}, "on_each_pair's_order": {"agree": 3, "disagree": 0}, "mean_difference": -0.03, "mean_absolute_difference_as_percent_of_the_mean_size": 15.9, "mean_absolute_difference_in_changes_between_members_as_percent_of_their_mean_size": 18.3}}}]}